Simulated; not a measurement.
{"formula": "Ca8Pd2Zn", "space_group": "Cm", "property": "electric field gradients and quadrupole couplings", "method": {"name": "r²SCAN", "program": "our DFT code", "known_error": "In our tests on 74 crystals, 83 quadrupole couplings of various elements lay typically 10% from the measured ones, and within 25% four times in five, though small ones can be far off."}, "notes": ["The gradients are for atoms at rest. Vzz is the tensor's principal value of largest size. A coupling is the size of eQVzz/h, for the isotope's tabulated quadrupole moment Q (Stone, IAEA, INDC(NDS)-0833, 2021). A site's number counts its element's sites in the structure's order.", "The gradient at Pd is what is left of large parts that cancel. In our repeats of gradients over 0.3 × 10²¹ V/m² that passed our other checks, our DFT code's and VASP's sizes differed by over a quarter at 3 of 36 sites of Pd and 12 of 55 of Pt."], "caution": "Some of these results are doubtful; see the notes after them.", "values": {"sites": {"Ca1": {"Vzz_1e21_V_per_m2": 1.8, "asymmetry": 0.06, "isotope": "43Ca", "quadrupole_coupling_size_MHz": 1.77, "highest_NQR_line_MHz": 0.38}, "Ca2": {"Vzz_1e21_V_per_m2": 2.43, "asymmetry": 0.31, "isotope": "43Ca", "quadrupole_coupling_size_MHz": 2.4, "highest_NQR_line_MHz": 0.508}, "Ca3": {"Vzz_1e21_V_per_m2": -2.48, "asymmetry": 0.87, "isotope": "43Ca", "quadrupole_coupling_size_MHz": 2.44, "highest_NQR_line_MHz": 0.481}, "Ca4": {"Vzz_1e21_V_per_m2": -1.66, "asymmetry": 0.28, "isotope": "43Ca", "quadrupole_coupling_size_MHz": 1.64, "highest_NQR_line_MHz": 0.348}, "Ca5": {"Vzz_1e21_V_per_m2": 2.7, "asymmetry": 0.32, "isotope": "43Ca", "quadrupole_coupling_size_MHz": 2.67, "highest_NQR_line_MHz": 0.565}, "Pd": {"Vzz_1e21_V_per_m2": -4.91, "asymmetry": 0.35, "isotope": "105Pd", "quadrupole_coupling_size_MHz": 78.4, "highest_NQR_line_MHz": 23.0}, "Zn": {"Vzz_1e21_V_per_m2": -1.13, "asymmetry": 0.38, "Vzz_axis": "at 80° to its shortest bond (to Ca)", "isotope": "67Zn", "quadrupole_coupling_size_MHz": 3.35, "highest_NQR_line_MHz": 0.977}}}, "structure": {"cell": {"a": 9.016, "b": 13.32, "c": 6.001, "beta": 105.3}, "sites": [["Ca", "2a", 0, 0, 0], ["Ca", "2a", 0.2578, 0, 0.6096], ["Ca", "4b", 0.1257, 0.2672, 0.8013], ["Ca", "4b", 0.3279, 0.3677, 0.3877], ["Ca", "4b", 0.4271, 0.1332, 0.2075], ["Pd", "4b", 0.1295, 0.1863, 0.3066], ["Zn", "2a", 0.6277, 0, 0.9236]], "relaxed_in": "r²SCAN", "starting_structure": "a calculated one from the Alexandria database"}, "ground_state": {"method": "r²SCAN", "program": "our DFT code", "energy_above_hull_meV_per_atom": 73, "magnetic_order": "none"}, "notes_on_the_results": {"notes": ["At Zn, a coarser mesh of k-points changes the gradient by 7%.", "At Ca1, Ca2, Ca3, Ca4, Ca5 and Pd, a coarser mesh of k-points may change the gradient by up to a quarter, or by 0.04 × 10²¹ V/m² where it is small.", "Where the asymmetry is near 1, Vzz's sign and axis say little."]}, "run_times": {"this_property": ["Our DFT code, r²SCAN single point with electric field gradients, 2 runs (11 atoms): 28 s (288 k-points) and 39 s (588 k-points) on 16 vCPUs (AMD EPYC)."]}}